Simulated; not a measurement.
{"material": "amorphous Hf₀.₈Sm₀.₂O₁.₉ on GaN", "family": "amorphous insulators on GaN and silicon carbide", "design": {"channel": "GaN", "host": "Hf", "guest": "Sm", "share": 0.2, "nitrogen": 0}, "what": "one cell of amorphous Hf₀.₈Sm₀.₂O₁.₉", "formula": "Hf24Sm6O57", "method": "Quenched from the melt with the learned potential PET-MAD, which also gave the vibrations, and relaxed with its cell in r²SCAN (our DFT code). The gap with vibrations is from one snapshot, so its difference from the gap at rest is noisy. A gap is at Γ. It passes over one filled level for every 20 anions, and up to as many empty ones that are spread over fewer than ten atoms. The optical permittivity is from r²SCAN in VASP.", "check_against_measurements": {"summary": "Barriers for holes were compared with 18 photoemission values from three groups, mostly of simple oxides on GaN. A change of insulator within one group's values was 0.63 eV off, against 1.03 eV for predicting no change, but among the metal oxides alone it was hardly better than predicting no change. Barriers for electrons failed the same check (1.6 eV off, no better than no change), and oxynitrides, the interface's own dipole and the other properties are unchecked.", "properties": {"barrier for holes": {"bar": "missed, with an error in a change of 0.63 eV, where 0.5 was allowed and predicting no change gives 1.03", "least_change_taken_as_resolved": "0.65 eV"}}, "failed": {"barrier for electrons": "an error in a change of 1.63 eV, against a bar of 0.50 and 1.60 for predicting no change"}}, "known_limit": "Against 12 measured cases on GaN and SiC, ten of this method's conduction edges were within about 0.8 eV, as often high as low. MgO's was about 3 eV too low, and that of an oxide of Al and Ti 1.5 eV too high. So a change in the barrier for electrons between insulators was no better than predicting none. Where our DFT code holds a lanthanide's 4f shell in the core, it uses pslibrary's PAW files with an added f projector. That projector was set by agreement with VASP, so a repeat in VASP isn't wholly independent.", "caveats": ["The learned potential treated Sm as Y. DFT has Sm with its 4f shell in the core, so the edges leave out any 4f levels.", "By our own rule, a cell is partly crystallised if its cations' strongest Bragg peak is over half a perfect crystal's. Glassy ones have 0.15 to 0.4 of it, and some lie between.", "The hybrid's gaps of these glasses can miss those of real films by about 2 eV either way. Silica's is 9.9 eV against a measured 8.9 (Afanas'ev and Stesmans, 2000), and MgO's barriers on GaN are 2.3 eV for holes and 0.1 for electrons, against a measured 1.2 and 2.8 (Supardan and colleagues, 2019)."], "quench_ps": 13.8, "partly_crystallised": true, "density_g_cm3": 9.116, "optical_permittivity_zz": 4.237, "gap_ev": {"r2scan": 4.85, "hse06": 5.939, "dielectric_dependent_pbe0": 6.565, "dielectric_dependent_pbe0_with_vibrations": 6.279}, "cations": {"Hf": {"anions_around": 6.542, "median_bond_angstrom": 2.116}, "Sm": {"anions_around": 7.833, "median_bond_angstrom": 2.414}}, "largest_force_left_ev_angstrom": 0.025, "structure_from_learned_potential": {"lattice_angstrom": [[10.361, 0.0, 0.0], [0.0, 10.361, 0.0], [0.0, 0.0, 10.361]], "sites_fractional": [["O", 0.9834, 0.5826, 0.8896], ["O", 0.7059, 0.2903, 0.6703], ["O", 0.8284, 0.7556, 0.0601], ["Hf", 0.375, 0.4274, 0.8735], ["O", 0.9853, 0.2742, 0.2729], ["Hf", 0.1091, 0.3969, 0.1935], ["O", 0.3919, 0.7364, 0.1313], ["O", 0.1461, 0.8062, 0.0418], ["O", 0.6487, 0.0442, 0.8271], ["Hf", 0.008, 0.1359, 0.4271], ["O", 0.109, 0.0886, 0.0691], ["O", 0.4158, 0.6513, 0.8923], ["O", 0.2078, 0.5152, 0.8484], ["Hf", 0.464, 0.0553, 0.7625], ["O", 0.8205, 0.7983, 0.4193], ["Hf", 0.1379, 0.9357, 0.2074], ["O", 0.8116, 0.9935, 0.065], ["O", 0.2485, 0.628, 0.5953], ["Hf", 0.6403, 0.6855, 0.437], ["Hf", 0.3325, 0.8248, 0.9569], ["O", 0.5445, 0.881, 0.0102], ["O", 0.1422, 0.2548, 0.5077], ["O", 0.9368, 0.5222, 0.21], ["O", 0.4597, 0.8516, 0.7323], ["O", 0.0008, 0.7775, 0.2416], ["Sm", 0.1139, 0.017, 0.7673], ["O", 0.4529, 0.4347, 0.0513], ["Hf", 0.8513, 0.8672, 0.6072], ["O", 0.958, 0.0209, 0.2657], ["O", 0.6116, 0.3195, 0.3975], ["O", 0.8823, 0.9361, 0.7945], ["Hf", 0.1031, 0.6467, 0.7406], ["O", 0.7362, 0.0274, 0.5893], ["Hf", 0.2887, 0.6429, 0.2614], ["O", 0.3196, 0.9766, 0.1297], ["O", 0.1759, 0.5665, 0.1208], ["O", 0.4604, 0.0778, 0.3748], ["O", 0.6512, 0.747, 0.2419], ["Sm", 0.3179, 0.8241, 0.5551], ["O", 0.5414, 0.5641, 0.5624], ["O", 0.8149, 0.2152, 0.9272], ["Sm", 0.9675, 0.6362, 0.405], ["Hf", 0.553, 0.6671, 0.7439], ["Sm", 0.4977, 0.9184, 0.2364], ["O", 0.7817, 0.5361, 0.4194], ["O", 0.5534, 0.465, 0.7899], ["O", 0.2866, 0.0311, 0.6292], ["Hf", 0.4677, 0.3602, 0.2534], ["Hf", 0.65, 0.123, 0.4455], ["O", 0.23, 0.8032, 0.3478], ["Hf", 0.3184, 0.1526, 0.4762], ["Hf", 0.0638, 0.3723, 0.8496], ["Hf", 0.999, 0.6608, 0.0681], ["O", 0.4984, 0.1645, 0.5993], ["O", 0.0611, 0.4583, 0.6584], ["Hf", 0.5402, 0.3724, 0.6054], ["O", 0.0079, 0.341, 0.0331], ["Hf", 0.9197, 0.1599, 0.0937], ["Hf", 0.2197, 0.4366, 0.5455], ["O", 0.7605, 0.2277, 0.1759], ["Sm", 0.6309, 0.2803, 0.0097], ["Hf", 0.3173, 0.158, 0.0418], ["Hf", 0.7238, 0.8855, 0.9288], ["Hf", 0.7938, 0.3746, 0.3017], ["O", 0.2258, 0.2836, 0.9105], ["O", 0.352, 0.3714, 0.6768], ["O", 0.6911, 0.7526, 0.6227], ["Hf", 0.8065, 0.1503, 0.7444], ["O", 0.1884, 0.0601, 0.3589], ["Sm", 0.5739, 0.6289, 0.0756], ["O", 0.2753, 0.2982, 0.1923], ["O", 0.6871, 0.9972, 0.3068], ["O", 0.6546, 0.4429, 0.1734], ["O", 0.9853, 0.722, 0.6053], ["Hf", 0.8181, 0.8707, 0.2283], ["O", 0.0022, 0.001, 0.5699], ["O", 0.8293, 0.2172, 0.4409], ["O", 0.4839, 0.8029, 0.4322], ["O", 0.3104, 0.0166, 0.8867], ["O", 0.6785, 0.6979, 0.8802], ["O", 0.3741, 0.3417, 0.4381], ["O", 0.4912, 0.1903, 0.1393], ["O", 0.0022, 0.2028, 0.7621], ["O", 0.1924, 0.8131, 0.7851], ["O", 0.4576, 0.2181, 0.8863], ["O", 0.4496, 0.5505, 0.3], ["O", 0.1568, 0.5102, 0.3675]]}, "structure_after_r2scan": {"lattice_angstrom": [[10.353, -0.259, -0.148], [-0.259, 10.343, 0.06], [-0.148, 0.06, 10.382]], "sites_fractional": [["O", 0.9815, 0.5758, 0.8957], ["O", 0.7125, 0.3031, 0.6749], ["O", 0.8162, 0.7528, 0.0574], ["Hf", 0.3705, 0.4174, 0.8679], ["O", 0.9957, 0.2739, 0.2772], ["Hf", 0.1252, 0.4046, 0.2055], ["O", 0.3869, 0.7381, 0.1318], ["O", 0.1374, 0.8085, 0.0368], ["O", 0.6508, 0.0652, 0.8407], ["Hf", 0.009, 0.1325, 0.4329], ["O", 0.1048, 0.0802, 0.0589], ["O", 0.4109, 0.6513, 0.8841], ["O", 0.2014, 0.4987, 0.849], ["Hf", 0.4621, 0.0559, 0.768], ["O", 0.8261, 0.8011, 0.4179], ["Hf", 0.1336, 0.9348, 0.2118], ["O", 0.8087, 1.0, 0.067], ["O", 0.2434, 0.632, 0.6026], ["Hf", 0.6351, 0.6742, 0.4236], ["Hf", 0.3259, 0.8138, 0.956], ["O", 0.5394, 0.8782, 0.9981], ["O", 0.1484, 0.2545, 0.5049], ["O", 0.9429, 0.5169, 0.2193], ["O", 0.4613, 0.8603, 0.7172], ["O", 0.9881, 0.7831, 0.2315], ["Sm", 0.1119, 0.0219, 0.792], ["O", 0.4515, 0.4272, 0.0451], ["Hf", 0.8465, 0.8641, 0.608], ["O", 0.9624, 0.0251, 0.2658], ["O", 0.6193, 0.3135, 0.3922], ["O", 0.8743, 0.9394, 0.7967], ["Hf", 0.0967, 0.6379, 0.7457], ["O", 0.7352, 0.0279, 0.5965], ["Hf", 0.3147, 0.6539, 0.2867], ["O", 0.3107, 0.9823, 0.1412], ["O", 0.1759, 0.5821, 0.1383], ["O", 0.4588, 0.0618, 0.3952], ["O", 0.6463, 0.7572, 0.2399], ["Sm", 0.2977, 0.8415, 0.5498], ["O", 0.5312, 0.5608, 0.5558], ["O", 0.8478, 0.2355, 0.9212], ["Sm", 0.9827, 0.6479, 0.4087], ["Hf", 0.5411, 0.6729, 0.7301], ["Sm", 0.5021, 0.9319, 0.226], ["O", 0.7753, 0.5407, 0.4122], ["O", 0.5491, 0.469, 0.7876], ["O", 0.2845, 0.0469, 0.6461], ["Hf", 0.4767, 0.3578, 0.2489], ["Hf", 0.652, 0.1231, 0.4509], ["O", 0.196, 0.7876, 0.3528], ["Hf", 0.3234, 0.158, 0.4845], ["Hf", 0.0503, 0.3572, 0.8518], ["Hf", 0.9982, 0.6595, 0.0714], ["O", 0.5041, 0.1684, 0.6064], ["O", 0.056, 0.4551, 0.6539], ["Hf", 0.5439, 0.3739, 0.6067], ["O", 0.0337, 0.3426, 0.0437], ["Hf", 0.9308, 0.167, 0.1018], ["Hf", 0.2187, 0.4368, 0.5549], ["O", 0.77, 0.2308, 0.172], ["Sm", 0.6407, 0.2809, 0.9984], ["Hf", 0.3141, 0.1562, 0.0424], ["Hf", 0.7242, 0.8909, 0.926], ["Hf", 0.8014, 0.3751, 0.3007], ["O", 0.2129, 0.2591, 0.8939], ["O", 0.3528, 0.3619, 0.6728], ["O", 0.6722, 0.759, 0.6004], ["Hf", 0.8055, 0.1567, 0.7402], ["O", 0.1911, 0.0495, 0.3731], ["Sm", 0.5756, 0.6305, 0.0667], ["O", 0.2802, 0.2953, 0.1892], ["O", 0.6958, 0.0035, 0.3159], ["O", 0.6622, 0.4382, 0.1663], ["O", 0.9704, 0.7166, 0.6213], ["Hf", 0.8153, 0.8734, 0.2267], ["O", 0.0023, 0.9894, 0.5679], ["O", 0.8373, 0.2193, 0.4468], ["O", 0.4473, 0.7717, 0.4043], ["O", 0.3182, 0.0062, 0.8981], ["O", 0.6756, 0.7097, 0.8585], ["O", 0.3859, 0.3417, 0.436], ["O", 0.4952, 0.1825, 0.1405], ["O", 0.9989, 0.2009, 0.7371], ["O", 0.1917, 0.8077, 0.7864], ["O", 0.4494, 0.2206, 0.886], ["O", 0.4763, 0.5491, 0.2888], ["O", 0.1817, 0.5096, 0.3747]]}, "run_times": ["r²SCAN and HSE06 on the channel's crystal in our DFT code (4 atoms): 11 s on 16 vCPUs (Intel Xeon).", "melt, quench and vibrations of the glass with PET-MAD, 6 runs (87 atoms): 969 to 1,688 s each on 4 vCPUs (AMD EPYC, Intel Xeon).", "r²SCAN relaxation of the glass in our DFT code, 6 runs (87 atoms): 124 to 703 s each on 16 vCPUs (AMD EPYC, Intel Xeon).", "levels of the glass in our DFT code, once with HSE06 and twice with dielectric-dependent PBE0, 6 runs (87 atoms): 295 to 538 s each on 16 vCPUs (AMD EPYC, Intel Xeon).", "melt and quench of the insulator on the channel with PET-MAD, 10 runs (293 atoms): 997 to 1,511 s each on 16 vCPUs (AMD EPYC, Intel Xeon).", "r²SCAN relaxation of the stack in our DFT code, 10 runs (383 atoms): 609 to 1,025 s each on 16 vCPUs (AMD EPYC, Intel Xeon)."]}